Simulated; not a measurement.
{"formula": "Cs2Te", "space_group": "Pnma", "property": "relaxed structure and formation energy", "method": {"name": "r²SCAN+rVV10", "program": "dft", "known_error": "On compounds with a large volume per atom in our tests, it missed measured formation enthalpies by 0.06 eV per atom and volumes by 1.7% on average. Its competing phases and elements may have used one too. Put on one zero, their energies agreed within 0.13 meV per atom in nine of ten, but about one magnetic run in fifty ended in another state."}, "notes": ["A learned potential took the relaxation's first steps, and DFT finished it. No distortion of lower symmetry was looked for, except any that an order of spins or orbitals brings, so the crystal may be unstable against one.", "The values with spin–orbit coupling rest on a further run, with no atom moved. All the others leave it out.", "The hull is built from a list of measured and predicted phases of these elements, in the same method. Most of those were relaxed by a learned potential and then loosely by DFT, which in a few left the potential's cell as it was.", "A label such as Cs1 counts that element's sites, in the structure's order.", "The formation energy is relative to bcc Cs and trigonal Te.", "The gap in r²SCAN+rVV10 is typically 20 to 30% too narrow, by our tests.", "With spin–orbit coupling a gap in r²SCAN+rVV10 is usually too narrow, so it needn't be nearer the real one than the gap without."], "structure": {"cell": {"a": 8.351, "b": 6.056, "c": 11.527}, "sites": [["Cs", "4c", 0.0289, 0.25, 0.2012], ["Cs", "4c", 0.1921, 0.25, 0.5755], ["Te", "4c", 0.233, 0.25, 0.8969]], "relaxed_in": "r²SCAN+rVV10", "before_relaxation": {"source": "a calculated one from the Materials Project", "space_group": "Pnma", "cell": {"a": 9.449, "b": 5.821, "c": 11.652}, "sites": [["Cs", "4c", 0.0317, 0.25, 0.1758], ["Cs", "4c", 0.1477, 0.25, 0.572], ["Te", "4c", 0.2454, 0.25, 0.884]]}}, "values": {"formation_energy_eV_per_atom": -1.258, "energy_above_hull_meV_per_atom": 0, "cohesive_energy_eV_per_atom": 2.61, "band_gap_eV": 2.36, "gap_is_direct": true, "least_direct_gap_eV": 2.36, "density_g_per_cm3": 4.48, "volume_Å3_per_atom": 48.58, "magnetic_order": "none", "formation_energy_with_spin_orbit_eV_per_atom": -1.255, "band_gap_with_spin_orbit_eV": 2.23, "least_direct_gap_with_spin_orbit_eV": 2.23, "dimensions_of_bonding": 3, "is_polar": false, "nearest_neighbours_Å": {"Cs–Te": 3.72}, "neighbours": {"Cs1": "5 Te (3 at 3.90 and 2 at 4.27 Å) and 7 Cs at 4.09 to 4.38 Å", "Cs2": "5 Te (3 at 3.72, 1 at 3.85 and 1 at 4.53 Å) and 6 Cs at 4.09 to 4.53 Å [distorted CsTe₅ trigonal bipyramid]", "Te": "10 Cs at 3.72 to 4.53 Å"}, "lowest_mixture_of_other_formulas": [{"formula": "Cs5Te3", "space_group": "I4/m", "share_of_atoms": 0.889, "formation_energy_eV_per_atom": -1.231, "structure_is_from": "the Materials Project"}, {"formula": "Cs", "share_of_atoms": 0.111}], "energy_above_that_mixture_meV_per_atom": -164}, "measured": ["Measured: band gap 3.3 eV.", "Measured: band gap 3.2 eV (p-type).", "Measured: density 4.3 g/cm³ (pycnometric).", "Measured: formation enthalpy -361.42 kJ/mol (solution calorimetry).", "Measured: formation enthalpy -361.42 kJ/mol, or -1.2486 eV/atom (solution calorimetry)."], "notes_on_the_results": {"notes": ["Another structure of this formula, one built by analogy with a form of Rb₂Te, in space group P6_3/mmc, lies 3 meV per atom above the crystal, which counts as a tie, and its volume is about 2% smaller.", "No moments survive from a start with parallel spins.", "The band gap is direct, at Γ."]}, "run_times": {"relaxation_and_ground_state": ["r²SCAN+rVV10 single point (12 atoms, 16 k-points, spin-polarised): 5 s on 16 vCPUs (AMD EPYC).", "r²SCAN+rVV10 single point (12 atoms, 12 k-points): 9 s on 4 vCPUs (Intel Xeon 6975P-C).", "r²SCAN+rVV10 relaxation, 2 runs (12 atoms, 16 k-points): 20 s (2 steps) and 23 s (9 steps) on 4 vCPUs.", "r²SCAN+rVV10 relaxation (12 atoms, 72 k-points, 2 steps): 7 s on 16 vCPUs (AMD EPYC).", "r²SCAN+rVV10 single point with band energies, 2 runs (12 atoms, 16 k-points): 8 s (bands at 4 k-points) and 17 s (bands at 42 k-points) on 4 vCPUs (AMD EPYC).", "r²SCAN+rVV10+SOC single point with band energies, 2 runs (12 atoms, 12 k-points): 12 s (bands at 11 k-points) and 13 s (with a search for the band edges over many further k-points) on 16 vCPUs (AMD EPYC).", "Together these used 15 vCPU-minutes."]}}